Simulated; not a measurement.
{"formula": "Nb3VIr4", "space_group": "P2/m", "property": "relaxed structure and formation energy", "method": {"name": "r²SCAN", "program": "dft", "known_error": "On magnetic metals in our tests, it missed measured formation enthalpies by 0.08 eV per atom and volumes by 2% on average. Its competing phases and elements may have used any of our builds. Put on one zero, their energies agreed within 0.13 meV per atom in nine of ten, but about one magnetic run in fifty ended in another state."}, "notes": ["A learned potential took the relaxation's first steps, and DFT finished it. No distortion of lower symmetry was looked for, except any that an order of spins or orbitals brings, so the crystal may be unstable against one.", "The values with spin–orbit coupling rest on a further run, with no atom moved and the spins started along c. All the others leave it out.", "The hull is built from a list of measured and predicted phases of these elements, in the same method. Most of those were relaxed by a learned potential and then loosely by DFT, which in a few left the potential's cell as it was.", "In our tests the cohesive energies of 22 transition metals missed by 0.4 eV per atom on average, and a compound carries its elements' errors in proportion.", "The states at the Fermi level are averaged over about 0.1 eV.", "A label such as Nb1 counts that element's sites, in the structure's order.", "The formation energy is relative to bcc Nb, bcc V and fcc Ir.", "Our list of phases has no other structure of this formula, so none was compared.", "r²SCAN can give a metal moments that are too large, or that the real one lacks, and can choose the wrong order."], "caution": "Some of these results are doubtful; see the notes after them.", "values": {"formation_energy_eV_per_atom": -0.561, "energy_above_hull_meV_per_atom": 40, "cohesive_energy_eV_per_atom": 7.12, "band_gap_eV": 0.0, "states_at_fermi_level_per_eV_per_atom": 0.71, "unenhanced_sommerfeld_coefficient_mJ_per_K2_per_mol_of_atoms": 1.67, "density_g_per_cm3": 14.82, "volume_Å3_per_atom": 15.39, "magnetic_order": "ferromagnetic", "kind_of_order_is_decided_in_this_method": false, "net_moment_μB_per_formula_unit": 0.78, "formation_energy_with_spin_orbit_eV_per_atom": -0.557, "band_gap_with_spin_orbit_eV": 0.0, "states_at_fermi_level_with_spin_orbit_per_eV_per_atom": 0.72, "dimensions_of_bonding": 3, "is_polar": false, "nearest_neighbours_Å": {"V–Ir": 2.69, "Nb–Ir": 2.74}, "neighbours": {"Nb1": "8 Ir (4 at 2.77 and 4 at 2.84 Å) and 4 Nb (2 at 2.84 and 2 at 2.88 Å) [cuboctahedron]", "Nb2": "8 Ir at 2.74 to 2.81 Å, 1 V at 2.81 Å and 3 Nb (2 at 2.84 and 1 at 2.88 Å) [cuboctahedron]", "V": "8 Ir (4 at 2.69 and 4 at 2.77 Å), 2 Nb at 2.81 Å and 2 V at 2.84 Å [cuboctahedron]", "Ir1": "8 Nb (4 at 2.77 and 4 at 2.78 Å) and 4 Ir (2 at 2.84 and 2 at 2.90 Å) [cuboctahedron]", "Ir2": "4 Nb at 2.75 Å, 4 V at 2.77 Å and 4 Ir (2 at 2.79 and 2 at 2.84 Å) [cuboctahedron]", "Ir3": "2 V at 2.69 Å, 6 Nb (2 at 2.74, 2 at 2.81 and 2 at 2.84 Å) and 4 Ir (1 at 2.79, 2 at 2.84 and 1 at 2.90 Å) [cuboctahedron]"}, "lowest_mixture_of_other_formulas": [{"formula": "NbIr", "space_group": "Cmcm", "share_of_atoms": 0.667, "formation_energy_eV_per_atom": -0.59}, {"formula": "V3Ir", "space_group": "Pm-3n", "share_of_atoms": 0.167, "formation_energy_eV_per_atom": -0.563, "structure_is_from": "the Materials Project"}, {"formula": "NbIr3", "space_group": "P6_3/mmc", "share_of_atoms": 0.167, "formation_energy_eV_per_atom": -0.687, "structure_is_by_analogy": true}], "energy_above_that_mixture_meV_per_atom": 40}, "structure": {"cell": {"a": 4.763, "b": 2.839, "c": 9.333, "beta": 102.73}, "sites": [["Nb", "1a", 0, 0, 0], ["Nb", "2m", 0.2533, 0, 0.7471], ["V", "1g", 0.5, 0, 0.5], ["Ir", "1e", 0.5, 0.5, 0], ["Ir", "1f", 0, 0.5, 0.5], ["Ir", "2n", 0.2581, 0.5, 0.259]], "relaxed_in": "r²SCAN", "before_relaxation": {"source": "a calculated one from the Alexandria database", "space_group": "P2/m", "cell": {"a": 4.809, "b": 2.849, "c": 9.374, "beta": 102.5}, "sites": [["Nb", "1a", 0, 0, 0], ["Nb", "2m", 0.2654, 0, 0.7432], ["V", "1g", 0.5, 0, 0.5], ["Ir", "1e", 0.5, 0.5, 0], ["Ir", "1f", 0, 0.5, 0.5], ["Ir", "2n", 0.2472, 0.5, 0.2572]]}}, "notes_on_the_results": {"notes": ["The NbIr₃ in the mixture lies 9 meV per atom below a measured form, which is in space group Pm-3m (COD 1538111).", "The magnetic order is undecided, since the lowest states are too close to rank with confidence."]}, "run_times": {"relaxation_and_ground_state": ["The learned potential PET-OMat, first guess at the structure, which DFT may not use (8 atoms): 11 s on 4 vCPUs (AMD EPYC).", "r²SCAN single point, 10 runs (8 atoms): from 13 s (252 k-points, light settings) to 27 s (288 k-points, spin-polarised, light settings) on 4 vCPUs (AMD EPYC), summing to 3.8 min.", "r²SCAN single point, 15 runs (spin-polarised): from 12 s (8 atoms, 320 k-points, light settings) to 1.8 min (32 atoms, 216 k-points) on 16 vCPUs (AMD EPYC), summing to 7.6 min.", "r²SCAN relaxation, 5 runs (spin-polarised): from 19 s (8 atoms, 308 k-points, 5 steps) to 3.8 min (32 atoms, 216 k-points, 4 steps) on 16 vCPUs (AMD EPYC), summing to 8.1 min.", "r²SCAN single point with band energies (8 atoms, 864 k-points, bands at 505 k-points, spin-polarised): 33 s on 16 vCPUs (AMD EPYC).", "r²SCAN single point with density of states (8 atoms, 144 k-points, 1,152-point k-mesh for the density of states, spin-polarised): 22 s on 16 vCPUs (AMD EPYC).", "r²SCAN+SOC single point with density of states (8 atoms, 144 k-points, 1,152-point k-mesh for the density of states): 2.3 min on 16 vCPUs (Intel Xeon).", "Together these used 5.3 vCPU-hours."]}}